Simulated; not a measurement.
{"formula": "BiInSnCl6", "space_group": "P-31c", "property": "Mössbauer parameters", "of": {"nucleus": "119Sn"}, "method": {"name": "r²SCAN+rVV10", "program": "dft", "known_error": "In our tests its isomer shifts missed 27 measured ones by 0.12 mm/s on average, and its splittings were typically a quarter off, and too large for tin(II)."}, "notes": ["The parameters are for atoms at rest. Velocities are for the γ ray of 23.87 keV. The splitting has the sign of eQVzz, for the excited level's tabulated quadrupole moment Q of −132 mb (Stone, IAEA, INDC(NDS)-0833, 2021).", "The isomer shift is against CaSnO₃ or SnO₂, from the density at the nucleus by a straight line that is fitted to the measured shifts of 27 sites. How well it ranks similar crystals hasn't been tested.", "Spin–orbit coupling is left out, which can move the gradients at and beside Bi, In and Sn. In our tests it moved some heavy elements' by next to nothing, and Bi's in Bi₂Se₃ by over half.", "The remaining notes are on the crystal's structure and ground state.", "Without spin–orbit coupling, the gap in r²SCAN+rVV10 of a compound of Pb, Bi or Po can be far wider than the real one, as it is in PbTe and Bi₂Te₃.", "With spin–orbit coupling a gap in r²SCAN+rVV10 is usually too narrow, so it needn't be nearer the real one than the gap without."], "values": {"sites": {"Sn": {"isomer_shift_mm_per_s": 4.41, "quadrupole_splitting_mm_per_s": -0.14, "Vzz_1e21_V_per_m2": 1.7, "asymmetry": 0, "Vzz_axis": "along c"}}}, "structure": {"cell": {"a": 7.22, "c": 12.954}, "sites": [["Bi", "2c", "1/3", "2/3", 0.25], ["In", "2b", 0, 0, 0], ["Sn", "2d", "2/3", "1/3", 0.25], ["Cl", "12i", 0.013, 0.3718, 0.1287]], "relaxed_in": "r²SCAN+rVV10", "starting_structure": "a calculated one from the Alexandria database"}, "ground_state": {"method": "r²SCAN+rVV10", "program": "dft", "energy_above_hull_meV_per_atom": 111, "magnetic_order": "none"}, "notes_on_the_results": {"notes": ["By Löwdin's projections, Sn's valence shell holds 1.97 s and 1.29 p electrons, of which the p orbital along the axis of Vzz holds 0.41 electrons, and the two across it 0.44 each on average. These counts move charge from anions to cations, so they compare only between sites with like neighbours, and to about 0.03 electron. In our tests an imbalance of under 0.2 electron followed the gradient poorly. In a few test crystals an s electron was worth about +3.6 mm/s of shift, and a p electron −0.4."]}, "run_times": {"this_property": ["r²SCAN+rVV10 single point with electric field gradients (18 atoms, 75 k-points): 15 s on 16 vCPUs (Intel Xeon).", "r²SCAN+rVV10 single point (18 atoms, 75 k-points): 12 s on 16 vCPUs (Intel Xeon).", "Together these used 7.2 vCPU-minutes."]}}